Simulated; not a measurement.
{"step": "Ru(chd)(CO)3* + O* → Ru(cyclo[CH2CHCHCHCHCH])(CO)3* + OH*", "abbreviations": {"chd": "1,3-cyclohexadiene, C6H8"}, "face": "Ru(0001)", "about": "Part of a network of reactions for the thermal atomic layer deposition of Ru on itself. The slab was cut from the crystal at rev-vdW-DF2's lattice (a = 2.711, c = 4.276 Å), and is 6.4 Å thick, with its lowest 50% of atoms held. In rev-vdW-DF2's tests of this slab with Cl, CO and an adatom, a finer k-mesh than the energies' moved an energy of adsorption by up to 0.01 eV (0.5%), a wider cell (where the site was the same) by 0.01 eV (0.6%), and more held layers by 0.07 eV (3.3%), where the percentages are of those energies' mean size.", "method": "Plane-wave PAW DFT in our DFT code. rev-vdW-DF2 made the structures and vibrations, from starts that learned potentials proposed, and r²SCAN+rVV10, optB88-vdW and RPBE are single points on those structures. optB88-vdW is close kin to rev-vdW-DF2, so their agreement shows little, and RPBE has no dispersion, so it binds large fragments too weakly. A star marks what is adsorbed. Each fragment is alone in its cell on a clean face, where a film that grows is crowded and rough. Energies are electronic, with no zero-point energy unless they say so. The slab is Ru100, with its lowest 50 atoms held, in a cell of 1.59 nm² by 25 Å, with a dipole correction. Its k-mesh is 2×2 shifted for structures and 3×3 shifted for energies, which are extrapolated from a Gaussian smearing of 0.2 eV. Each energy had a search for lower electronic states. rev-vdW-DF2's also tested for a magnet, and the other methods have spin only where it found one. Wavenumbers are with the slab held still, so by the reduced mass the stretch of a bond to one of its atoms is too low, by up to about half where that atom is much the lighter. Reactants and products are each at their lowest found, and apart, from runs that aren't among those timed here. For a metal complex that any cycle doses, a whole silane, H2, O2, O3 and N2O, that is only among the forms in which it lands from the gas. Atoms count as bonded within 1.22 times the sum of their covalent radii plus 0.1 Å, and hollows of different stacking aren't told apart.", "search": "The learned potential PET-MAD began 18 scans and 40 guesses with the bonds half made, and refined the lowest, which it also tried at 24 other places. Another learned potential climbed from 32 copies of the lowest tops. DFT tried 4 of the lowest paths, and a lower one may exist. Moves between sites and conformers are taken to be faster than the step. One calculator jumped between all these structures, which is the likely cause of any warning on its trajectory's energy.", "known_errors": ["Against 15 barriers of small molecules on Ru, Rh, Ir and NiAl, derived from measurements (three are those of functionals that match molecular beams, one of them RPBE), the mean absolute error was 0.41 eV (46% of the mean size) in rev-vdW-DF2, 0.50 (55%) in r²SCAN+rVV10, 0.35 (39%) in optB88-vdW and 0.16 (18%) in RPBE. On average rev-vdW-DF2 put the 7 from the gas 0.56 eV (77%) too low, the 5 splittings on the surface 0.29 eV (31%) too low and the 3 recombinations 0.28 eV (22%) too high. In rev-vdW-DF2, 29 differences between them of over 0.2 eV (0.87 on average) were 58% off, and 86% had the right sign. So rev-vdW-DF2 missed our pass mark (0.2 eV and 25%, with differences under 50% off and 85% right in sign). RPBE met it. Trends between faces are barely tested. No measured case had a halogen, a precursor or a large ligand, or was on Mo or a silicide.", "In all 26 whole reactions that were checked against tabulated enthalpies (of metal halides, carbonyls and RuO₄), all four methods put the way from the gaseous precursor to the film too far uphill, by a mean 1.6 to 1.9 eV a molecule (47% to 57% of the mean size). Their spread doesn't show this error, and how it's shared among the steps is unknown.", "A random 162 steps were searched again on PET-MAD alone, about three times as hard and from another seed. In rev-vdW-DF2 its top was over 0.1 eV lower (about 14% of a typical barrier) in 24, and that much higher in 11. Only 10 of the lower ones were converged saddles that lead to the products, and those were at most 0.5 eV lower.", "As a test of the program alone, VASP made r²SCAN+rVV10 single points on the same structures for 1099 steps of smaller fragments without spin. Its barriers differed from our DFT code's by a mean 0.004 eV (0.6% of their mean size), and by at most 0.03."], "outcome": "The top is a saddle that was converged on DFT's forces, with a negative curvature along its mode. DFT relaxations from its two sides gave the structures before and after it. Those could stop at 0.05 eV/Å, so either may be a shelf and no true minimum.", "top_above_the_reactants_eV": {"rev-vdW-DF2": 1.74, "r²SCAN+rVV10": 1.84, "optB88-vdW": 1.75, "RPBE": 1.95, "range": "0.21 eV, 12% of their mean size (0.10 eV without RPBE)"}, "reaction_energy_eV": {"rev-vdW-DF2": 0.4, "r²SCAN+rVV10": 0.42, "optB88-vdW": 0.43, "RPBE": 0.74, "range": "0.34 eV, 68% of their mean size (0.03 eV without RPBE)", "signs": "agree"}, "rates": {"about": "By transition-state theory, at kT/h over the highest in free energy of the top and the two sides, with no tunnelling, diffusion or count of equivalent paths. Where two fragments meet, a constant is per site, and is to be multiplied by both coverages. The adsorbate's atoms vibrate harmonically on a rigid slab, with imaginary modes and those under 50 cm⁻¹ raised to that, which understates the entropy of what is loosely bound.", "°C": [200, 300, 400], "forward": {"rev-vdW-DF2_zero_point_change_to_the_top_eV": -0.17, "rev-vdW-DF2_prefactor_over_the_top_at_300_°C_per_s": "3.8e+12", "log10_rate_constant_per_s": {"rev-vdW-DF2": [-4.2, -1.2, 0.9], "r²SCAN+rVV10": [-5.2, -2.1, 0.2], "optB88-vdW": [-4.3, -1.3, 0.8], "RPBE": [-6.4, -3.0, -0.7], "range": [2.2, 1.8, 1.6], "range_without_RPBE": [1.0, 0.9, 0.7]}}, "backward": {"rev-vdW-DF2_zero_point_change_to_the_top_eV": -0.02, "rev-vdW-DF2_prefactor_over_the_top_at_300_°C_per_s": "2.3e+11", "log10_rate_constant_per_s": {"rev-vdW-DF2": [-2.5, -0.2, 1.5], "r²SCAN+rVV10": [-3.4, -0.9, 0.9], "optB88-vdW": [-2.4, 0.0, 1.6], "RPBE": [-1.1, 1.0, 2.5], "range": [2.3, 1.9, 1.6], "range_without_RPBE": [1.0, 0.9, 0.7]}}}, "in_rev-vdW-DF2": {"apart": {"Ru(chd)(CO)3*": "Ru to 3 Ru; C to 3 Ru (×3); O to 1 Ru (×3)", "O*": "O to 3 Ru", "Ru(cyclo[CH2CHCHCHCHCH])(CO)3*": "Ru to 3 Ru; C to 1 Ru (×2); C to 3 Ru (×2); H to 1 Ru; O to 1 Ru (×2); C to 2 Ru", "OH*": "O to 3 Ru"}, "along_the_path": {"before": {"eV_against_the_top_on_the_structures_mesh": -1.6, "parting_C8–H10_Å": 1.1, "forming_H10–O22_Å": 3.77, "bonded": "Ru to 3 Ru; C to 3 Ru (×3); O to 1 Ru (×3); O to 3 Ru"}, "top": {"eV_against_the_top_on_the_structures_mesh": 0.0, "parting_C8–H10_Å": 1.47, "forming_H10–O22_Å": 1.22, "bonded": "Ru to 3 Ru; C to 2 Ru; O to 1 Ru (×3); C to 3 Ru (×2); O to 3 Ru"}, "after": {"eV_against_the_top_on_the_structures_mesh": -0.67, "parting_C8–H10_Å": 2.92, "forming_H10–O22_Å": 0.98, "bonded": "Ru to 3 Ru; C to 3 Ru (×3); O to 1 Ru (×3); O to 3 Ru"}}, "at_the_top": {"bonds_to_the_slab_Å": {"Ru1–Ru(s)": [2.77, 2.83, 2.84], "C16–Ru(s)": [2.0, 2.2], "O17–Ru(s)": [2.19], "C18–Ru(s)": [2.2, 2.22, 2.38], "O19–Ru(s)": [2.18], "C20–Ru(s)": [2.11, 2.15, 2.19], "O21–Ru(s)": [2.09], "O22–Ru(s)": [2.1, 2.1, 2.13]}, "own_bonds_Å": {"Ru1–C2": 2.17, "Ru1–C4": 2.22, "C2–C4": 1.43, "C4–C6": 1.43, "C6–C8": 1.41, "C8–C11": 1.51, "Ru1–C14": 2.26, "C2–C14": 1.42, "C11–C14": 1.52, "Ru1–C16": 2.04, "C16–O17": 1.25, "Ru1–C18": 1.96, "C18–O19": 1.25, "Ru1–C20": 2.03, "C20–O21": 1.27, "H10–O22": 1.22}, "bader_charge_e": -1.97, "bader_charges_e": {"Ru1": 0.69, "C2": -0.09, "C4": -0.11, "C6": -0.06, "C8": -0.13, "C11": 0.06, "C14": -0.1, "C16": 0.41, "O17": -1.08, "C18": 0.42, "O19": -1.07, "C20": 0.32, "O21": -1.05, "O22": -0.95}, "work_function_eV": {"clean": 5.29, "with_it": 4.48}, "d_band_centre_of_the_bonded_atoms_when_clean_eV": -1.46, "largest_move_of_a_slab_atom_Å": 0.21, "wavenumbers_cm-1": "1504i 61 77 90 98 118 136 154 166 172 229 262 272 285 314 324 335 343 357 366 374 389 405 425 438 463 497 505 533 549 565 600 606 766 825 842 848 900 926 939 982 983 998 1064 1108 1133 1140 1185 1242 1276 1307 1326 1371 1410 1416 1422 1425 1436 1486 2879 2987 3028 3070 3083 3095 3105", "structure_Å": "Ru1 0.00 0.00 2.47; C2 0.18 0.41 4.59; H3 0.18 1.46 4.89; C4 -1.03 -0.33 4.41; H5 -2.00 0.14 4.53; C6 -0.97 -1.72 4.09; H7 -1.92 -2.20 3.84; C8 0.20 -2.52 4.07; H9 0.06 -3.57 4.36; H10 0.24 -2.95 2.66; C11 1.45 -1.81 4.54; H12 2.35 -2.23 4.09; H13 1.55 -1.94 5.64; C14 1.36 -0.31 4.25; H15 2.30 0.23 4.19; C16 -1.83 -0.40 1.65; O17 -2.85 -0.96 2.09; C18 0.21 1.80 1.73; O19 0.21 2.96 2.19; C20 1.59 -0.83 1.52; O21 2.59 -1.43 2.01; O22 0.17 -3.26 1.48; Ru(s) -1.31 0.84 0.17; Ru(s) 0.14 -1.63 0.15; Ru(s) 1.51 0.82 0.21; Ru(s) -2.68 -1.58 0.00; Ru(s) 0.12 3.21 0.03; Ru(s) 2.92 -1.59 -0.05; Ru(s) 1.50 -3.97 0.03; Ru(s) -1.25 -3.95 0.05"}}, "notes": ["Whatever has over nine atoms other than H is in a wider cell than the rest. Each energy is taken against its own cell's clean slab."], "run_times": ["a search for a fragment's poses with the learned potential PET-MAD (121 atoms): 662 s on 16 vCPUs (AMD EPYC).", "a search for a step's saddles with the learned potential PET-MAD (122 atoms): 1,944 s on 16 vCPUs (AMD EPYC).", "rev-vdW-DF2 search for a saddle and its ends in our DFT code, with the learned potential PET-MAD choosing the steps, 2 runs (122 atoms): 1,892 to 3,838 s each on 16 vCPUs (AMD EPYC).", "rev-vdW-DF2 relaxation of a slab in our DFT code (100 atoms): 82 s on 16 vCPUs (AMD EPYC).", "rev-vdW-DF2 single point on a slab in our DFT code, with a search for lower electronic states, 3 runs (100 to 122 atoms): 47 to 1,237 s each on 16 vCPUs (AMD EPYC).", "r²SCAN+rVV10 single point on a slab in our DFT code, with a search for lower electronic states, 2 runs (100 to 122 atoms): 266 to 551 s each on 16 vCPUs (AMD EPYC).", "optB88-vdW single point on a slab in our DFT code, with a search for lower electronic states, 2 runs (100 to 122 atoms): 78 to 196 s each on 16 vCPUs (AMD EPYC).", "RPBE single point on a slab in our DFT code, with a search for lower electronic states, 2 runs (100 to 122 atoms): 54 to 149 s each on 16 vCPUs (AMD EPYC).", "searches for saddles and their ends with a learned potential, and not DFT (122 atoms): 23 s on one shared H100.", "rev-vdW-DF2 force constants of an adsorbate by finite differences in our DFT code, 4 runs (122 atoms): 1,454 to 2,048 s each on 16 vCPUs (AMD EPYC, Intel Xeon)."]}